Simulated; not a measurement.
{"formula": "Ni4Pd5Pt2", "space_group": "C2/m", "property": "Bader charges", "method": {"name": "r²SCAN, with Bader's analysis of the density", "program": "our DFT code", "known_error": "In our tests on over 100 crystals, our DFT code's and VASP's mean charges of an element differed by 0.01 e in the median, and by about 0.3 e at most, in perchlorates, where our DFT code's match a calculation with all the electrons."}, "notes": ["Sites are numbered by element in the order of the structure's list, and are given only where an element's atoms differ by 0.05 e or more.", "A Bader charge is not an oxidation state: in a salt it's usually smaller, and in an alloy it also counts how the atoms share the space.", "Our own script averages the atoms' charges, and gives any maximum of the density on a bond between two like atoms of a non-metal or metalloid to those atoms.", "Electrons between the atoms, as in an electride, count as an atom's unless the density has a maximum there.", "The values leave out spin–orbit coupling.", "The remaining notes are on the crystal's structure and ground state.", "r²SCAN can give a metal moments that are too large, or that the real one lacks, and can choose the wrong order."], "values": {"mean_charges_e": {"Ni": 0.36, "Pd": -0.13, "Pt": -0.41}, "charges_of_unlike_sites_e": {"Pd1": -0.19, "Pd2": -0.18, "Pd3": -0.04}, "mean_basin_volumes_Å3": {"Ni": 10.7, "Pd": 14.8, "Pt": 16.8}}, "structure": {"cell": {"a": 8.529, "b": 3.813, "c": 9.486, "beta": 103.11}, "sites": [["Ni", "4i", 0.1887, 0, 0.271], ["Ni", "4i", 0.4487, 0, 0.1816], ["Pd", "2a", 0, 0, 0], ["Pd", "4i", 0.2794, 0, 0.905], ["Pd", "4i", 0.3612, 0, 0.5522], ["Pt", "4i", 0.0837, 0, 0.6466]], "relaxed_in": "r²SCAN", "starting_structure": "a calculated one from the Alexandria database"}, "ground_state": {"method": "r²SCAN", "program": "our DFT code", "energy_above_hull_meV_per_atom": 41, "magnetic_order": "ferromagnetic"}, "run_times": {"this_property": ["Our DFT code, r²SCAN single point with Bader charges (11 atoms, 784 k-points, spin-polarised): 2.2 min on 16 vCPUs (AMD EPYC)."]}}